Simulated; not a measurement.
{"formula": "C15H19NO3", "space_group": "P2_1", "property": "effective masses", "method": {"name": "r²SCAN+rVV10 without spin–orbit coupling or phonons, as the bare bands' conductivity masses, averaged over each edge's carriers at 300 K", "program": "The DFT code and BoltzTraP2 26.3.1"}, "notes": ["A carrier's mass is the harmonic mean over directions.", "The distance to the next band is the least at one k-point, among the states within 0.1 eV of the edge.", "A density-of-states mass gives the effective density of states at 300 K, and can lie under the conductivity mass where a band isn't parabolic.", "Values are capped at 50 mₑ. A heavier mass is only rough, and the interpolation's noise can make it far too light.", "Coordinates of k are in the reciprocal axes of the conventional cell.", "The remaining notes are on the crystal's structure and ground state.", "In a crystal of molecules, the gap in r²SCAN+rVV10 was typically 35 to 45% narrower than by G₀W₀ in our tests."], "structure": {"cell": {"a": 7.505, "b": 9.201, "c": 9.501, "beta": 106.95}, "sites": [["C", "2a", 0.0242, 0, 0.1319], ["C", "2a", 0.012, 0.3717, 0.653], ["C", "2a", 0.0582, 0.5286, 0.0322], ["C", "2a", 0.1456, 0.2871, 0.5918], ["C", "2a", 0.1683, 0.7854, 0.3726], ["C", "2a", 0.1911, 0.3359, 0.4677], ["C", "2a", 0.2226, 0.1568, 0.6574], ["C", "2a", 0.2546, 0.7458, 0.8722], ["C", "2a", 0.2596, 0.5765, 0.0706], ["C", "2a", 0.2846, 0.4685, 0.841], ["C", "2a", 0.292, 0.6218, 0.7814], ["C", "2a", 0.3143, 0.2577, 0.4116], ["C", "2a", 0.3457, 0.0788, 0.6021], ["C", "2a", 0.3713, 0.4703, 0.0067], ["C", "2a", 0.3931, 0.1296, 0.4798], ["H", "2a", 0.0235, 0.1118, 0.9324], ["H", "2a", 0.022, 0.9739, 0.4096], ["H", "2a", 0.051, 0.1032, 0.1939], ["H", "2a", 0.0492, 0.4305, 0.0945], ["H", "2a", 0.14, 0.68, 0.3181], ["H", "2a", 0.1587, 0.9474, 0.1486], ["H", "2a", 0.1279, 0.4352, 0.4139], ["H", "2a", 0.1871, 0.1153, 0.7525], ["H", "2a", 0.2282, 0.7676, 0.4904], ["H", "2a", 0.199, 0.6348, 0.67], ["H", "2a", 0.2735, 0.8414, 0.3345], ["H", "2a", 0.251, 0.2872, -0.0012], ["H", "2a", 0.3213, 0.5872, 0.1891], ["H", "2a", 0.347, 0.2964, 0.314], ["H", "2a", 0.3658, 0.3957, 0.7931], ["H", "2a", 0.4012, 0.9769, 0.654], ["H", "2a", 0.4333, 0.6434, 0.776], ["H", "2a", 0.4897, 0.068, 0.4375], ["H", "2a", 0.5177, 0.5028, 0.0354], ["O", "2a", 0.2218, 0.8675, 0.8233], ["O", "2a", 0.2683, 0.7232, 0.015], ["O", "2a", 0.3633, 0.3292, 0.0653], ["N", "2a", 0.0966, 0.4048, 0.8113]], "relaxed_in": "r²SCAN+rVV10", "starting_structure": "a measured one from the Crystallography Open Database"}, "values": {"electron_mass_mₑ": 18, "electron_masses_by_direction_mₑ": {"along a": 8.6, "along b": 23, "normal to the ab plane": "over 50"}, "electron_density_of_states_mass_mₑ": 13, "effective_density_of_conduction_states_at_300_K_per_cm3": 1.1e+21, "conduction_bottom_at": "zone-boundary point k = (0.5, 0, 0)", "distance_to_the_next_conduction_band_eV": 0.0, "hole_mass_mₑ": 49, "hole_masses_by_direction_mₑ": {"at 19° from the normal to the bc plane": 31, "along b": "over 50", "at 19° from c": "over 50"}, "hole_density_of_states_mass_mₑ": 17, "effective_density_of_valence_states_at_300_K_per_cm3": 1.7e+21, "valence_top_at": "zone-boundary point k = (0.5, 0, −0.5)", "distance_to_the_next_valence_band_eV": 0.0}, "ground_state": {"method": "r²SCAN+rVV10", "program": "dft", "energy_above_hull_meV_per_atom": 164, "magnetic_order": "none"}, "notes_on_the_results": {"notes": ["Electrons, whose edge lies at the zone-boundary point k = (0.5, 0, 0): 8.61 mₑ along a, 23.4 along b and 83 normal to the ab plane, with a harmonic mean of 17.5. Their density-of-states mass, with all bands and valleys, is 12.8 mₑ. At the edge's own wavevector, the next band lies 0.05 eV higher. Among the states within 0.1 eV of the edge, that vertical distance falls to zero.", "Holes, whose edge lies at the zone-boundary point k = (0.5, 0, −0.5): 31.4 mₑ at 19° from the normal to the bc plane, 53 along b and 91 at 19° from c, with a harmonic mean of 48.6. Their density-of-states mass, with all bands and valleys, is 16.6 mₑ. At the edge's own wavevector, the next band lies 0.07 eV lower. Among the states within 0.1 eV of the edge, that vertical distance falls to zero.", "The remaining notes are on the crystal's structure and ground state.", "Its volume ends 5% smaller than in the measured structure from which it began. The calculation leaves out thermal and zero-point expansion."], "on_the_method": {"known_error": "We have no test on crystals of molecules or on bands as narrow as its electrons' and holes', whose masses depend strongly on the functional, and whose real carriers often hop as small polarons."}}, "run_times": {"this_property": ["r²SCAN+rVV10 single point with band energies, 5 runs (76 atoms, 20 k-points): from 14 s (bands at 1 k-point) to 2.0 min (bands at 320 k-points) on 16 vCPUs (Intel Xeon), summing to 6.2 min.", "BoltzTraP2, band interpolation and Boltzmann transport (76 atoms, 8 bands, 165 irreducible k-points): 4 s on 4 vCPUs (Intel Xeon).", "Together these used 99 vCPU-minutes."]}}